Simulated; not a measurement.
{"material": "amorphous Hf₆₄Al₂₉Zr₇ oxide", "nominal_atomic_percent": {"Al": 10.16, "Hf": 22.42, "O": 64.97, "Zr": 2.45}, "how_its_cells_were_made": "The learned potential PET-MAD-S 1.6 cooled 6 melts of about 99 atoms (starting temperature 4000 to 4400 K) at 87 to 98 K/ps, with its pressure corrected to DFT's, to 45% of their starting temperature, and then to 300 K in a few ps. VASP, in r²SCAN+rVV10 without spin, then relaxed each glass's atoms and volume at 0 K. Springs kept the hot anions from pairing. So fast a quench leaves more disorder than a real glass has, and the composition may really crystallise or unmix.", "cell": "Number 4 of 6. One cell's values scatter about the glass's.", "atoms_in_the_cell": {"Al": 10, "Hf": 22, "O": 65, "Zr": 3}, "structure": {"method": "A learned potential's quench, last relaxed in r²SCAN+rVV10 by our DFT code.", "cubic_cell_side_angstrom": 10.456, "positions_angstrom": {"Al": [[0.88, 6.89, 7.38], [9.4, 10.09, 9.83], [5.53, 4.49, 10.4], [4.21, 8.93, 2.9], [3.86, 3.83, 2.7], [3.09, 3.31, 10.34], [10.19, 6.95, 10.24], [3.23, 6.62, 0.44], [5.36, 1.19, 3.11], [6.85, 0.26, 0.94]], "Hf": [[10.21, 3.72, 7.73], [0.11, 2.21, 0.16], [7.18, 2.04, 8.72], [6.54, 5.81, 3.49], [8.93, 1.28, 2.71], [7.0, 5.73, 7.42], [8.34, 4.47, 0.52], [1.11, 5.03, 1.7], [6.98, 2.8, 5.72], [9.69, 0.91, 5.84], [2.12, 2.96, 5.69], [6.74, 8.86, 4.78], [4.1, 8.19, 7.62], [4.49, 0.68, 6.07], [6.58, 7.4, 10.18], [2.09, 1.02, 8.43], [1.97, 1.48, 2.96], [3.09, 5.97, 4.45], [8.77, 8.45, 7.18], [3.25, 5.24, 8.15], [1.51, 9.11, 1.27], [4.26, 10.18, 10.34]], "O": [[5.35, 9.11, 6.29], [9.09, 3.06, 9.37], [0.25, 8.63, 3.02], [5.67, 7.69, 3.35], [6.88, 4.98, 1.81], [8.59, 0.72, 0.5], [1.16, 6.32, 4.34], [6.96, 5.42, 9.51], [2.73, 1.17, 4.89], [8.52, 10.05, 8.36], [7.5, 7.53, 8.43], [10.18, 7.27, 6.0], [2.64, 10.05, 2.7], [3.5, 8.26, 1.27], [3.36, 1.55, 9.96], [0.19, 1.33, 4.07], [2.5, 5.04, 10.34], [2.96, 5.65, 2.34], [6.89, 1.48, 2.28], [7.5, 4.7, 4.95], [4.95, 6.3, 7.34], [8.23, 9.83, 5.77], [0.5, 0.69, 1.61], [3.09, 4.73, 6.1], [5.12, 10.15, 4.12], [5.43, 2.13, 4.71], [6.14, 1.31, 7.04], [9.3, 2.98, 1.62], [7.27, 8.94, 0.84], [10.29, 7.6, 8.58], [3.01, 7.07, 9.03], [8.55, 6.73, 0.62], [0.75, 1.91, 6.93], [9.94, 5.14, 2.86], [1.68, 3.02, 1.31], [5.0, 6.25, 0.29], [8.25, 7.03, 3.63], [3.34, 2.17, 7.12], [4.37, 3.95, 9.07], [1.17, 5.23, 7.81], [1.24, 7.03, 0.87], [8.64, 2.23, 7.03], [0.39, 9.71, 6.16], [5.13, 10.22, 1.68], [3.18, 8.0, 4.17], [6.06, 0.68, 9.84], [5.13, 8.64, 9.33], [2.34, 7.51, 6.56], [0.17, 3.94, 5.62], [2.31, 3.65, 3.74], [8.96, 5.22, 7.2], [4.8, 4.87, 3.86], [3.38, 10.12, 7.59], [8.29, 1.84, 4.54], [0.25, 0.67, 9.32], [3.9, 2.01, 2.64], [8.11, 9.81, 3.17], [2.28, 9.78, 9.99], [10.03, 8.79, 0.39], [6.8, 3.18, 10.33], [6.63, 3.74, 7.51], [7.33, 7.31, 5.99], [4.41, 3.75, 1.07], [10.28, 5.08, 0.01], [1.42, 2.96, 9.17]], "Zr": [[8.83, 8.25, 2.17], [1.2, 8.42, 4.81], [9.66, 5.52, 4.81]]}}, "density": {"method": "The volume that VASP's r²SCAN+rVV10 gave after the learned potential's quench.", "known_error": "It was 4% from the measured density (root mean square) in 45 oxide glasses and dense films.", "g_per_cm3": 8.01}, "thermal_conductivity": {"method": "Calculated by the harmonic theory of Allen and Feldman, in r²SCAN+rVV10 without spin, by our plane-wave PAW DFT code. That relaxed the cell's atoms again at its volume, to 0.003 eV/Å, and found its force constants by perturbation theory, at 500 eV and Γ. They were interpolated to 4×4×4 wavevectors, with the long-ranged forces of the Born charges. A mode's diffusivity sums its couplings to the others by the heat flux, and we gave that sum's delta function a Gaussian's standard deviation of 1.3 meV, which is four spacings of the lower half of the modes. The modes have Bose–Einstein statistics, and the structure is frozen at every temperature. Anharmonicity, the long free paths of sound waves, any electrons' heat and a film's interfaces are left out.", "known_error": "It usually reads low, and it failed its check on films. For about 55 bulk oxide glasses at room temperature, it gave a median 0.8 of the measured value, and 0.65 to 1.1 for eight in ten. About a quarter of those were measured as diffusivities, which we multiplied by our own heat capacities. For 19 oxide and nitride films the median was 0.8 too, but that range was 0.5 to 1.6, and it predicted the changes between one laboratory's films no better than assuming none. In–Zn and In–Ga–Zn oxides read 0.45 to 0.75, and no oxide of Hf or Zr could be checked. Other temperatures are nearly unchecked, and the cold values can be much lower still, as Si₃N₄'s was at 100 K.", "at_300_k_w_per_m_k": 0.938, "along_x_y_and_z_at_300_k_w_per_m_k": [0.952, 0.926, 0.937], "by_temperature_w_per_m_k": {"100 K": 0.411, "150 K": 0.599, "200 K": 0.748, "250 K": 0.858, "300 K": 0.938, "400 K": 1.04, "500 K": 1.1, "600 K": 1.13}}, "dielectric_response": {"method": "Perturbation theory in r²SCAN+rVV10 by our DFT code, on a shifted 2×2×2 mesh, with the ions' part from the harmonic modes at Γ. One soft mode can dominate that part in a cell.", "known_error": "These weren't themselves checked against measurements. In 356 oxide cells both constants were a median 2% above those of a method in VASP, whose static constant erred by about 25% against measured oxides. That one was 1.6 to 1.8 times too high for five of nine films with much La or Zr, and only 0.4 to 0.6 of the four highest measured constants, those of Nb₂O₅, SrTa₂O₆, LaLuO₃ and a bismuth borate.", "electronic_dielectric_constant": 4.19, "static_dielectric_constant": 20.7, "mean_born_charges_e": {"Al": 3.07, "Hf": 4.94, "O": -2.38, "Zr": 4.99}}, "run_times": ["r²SCAN+rVV10 relaxation, perturbation theory with a field and Allen–Feldman sums in our DFT code (100 atoms): 738 s on 16 vCPUs (AMD EPYC)."]}